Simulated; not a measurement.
{"formula": "BaMg2Si2O7", "space_group": "C2/c", "property": "phonon spectrum", "method": {"name": "harmonic phonons by finite displacements in r²SCAN", "program": "The DFT code for the forces and phonopy 4.13 for the interpolation, with our own scripts for the force constants and sums", "known_error": "In our tests of r²SCAN on insulators without moments, the highest optical frequency at Γ, without any longitudinal shift, was typically 1.3% from the measured one (91 crystals) and the entropy at 298 K 1.2% (62), with nine in ten within about 6 and 4%, but one soft polar mode was 30% too low."}, "notes": ["The force constants are from frozen waves at 6 distinct wavevectors, on a superlattice that is at least 14 Å across.", "The LO–TO splitting is from Born charges and ε∞ found by perturbation theory with r²SCAN.", "The optical frequencies at Γ are without the shift of the longitudinal modes.", "The sums over the modes are given whether or not the crystal survives to each temperature, and leave out anharmonicity and thermal expansion.", "An instability between the calculated wavevectors could be missed, as could a weak one to a uniform strain.", "The Debye temperature is that of a Debye spectrum with the same mean frequency, and can lie far from the usual one, which rests on the sound waves.", "The dispersion's lines are in the reciprocal axes of the conventional cell, and run from Γ up to the wave that doubles the primitive cell. A point with * is interpolated, which is least sure for the lowest branches, and can make a real mode imaginary. At ζ = 0 the longitudinal modes have their shift for that direction. Only the lowest and the highest modes are listed, and … stands for the rest.", "Wavevectors q are in the reciprocal axes of the conventional cell. After ≡ comes the shortest equivalent one.", "The remaining notes are on the crystal's structure and ground state.", "The gap in r²SCAN is typically 20 to 30% too narrow, by our tests."], "structure": {"cell": {"a": 7.245, "b": 12.688, "c": 13.755, "beta": 90.21}, "sites": [["Ba", "8f", 0.1996, 0.0179, 0.1204], ["Mg", "4e", 0, 0.2293, 0.25], ["Mg", "4e", 0, 0.7691, 0.25], ["Mg", "8f", 0.0391, 0.235, 0.5095], ["Si", "8f", 0.1762, 0.3957, 0.6207], ["Si", "8f", 0.2142, 0.3729, 0.1337], ["O", "8f", 0.0049, 0.3204, 0.8654], ["O", "8f", 0.0762, 0.2741, 0.1138], ["O", "8f", 0.0911, 0.483, 0.1204], ["O", "8f", 0.1148, 0.1158, 0.9408], ["O", "8f", 0.1704, 0.1151, 0.2957], ["O", "8f", 0.222, 0.1418, 0.7536], ["O", "8f", 0.2514, 0.1394, 0.486]], "relaxed_in": "r²SCAN", "starting_structure": "a measured one from the Crystallography Open Database"}, "values": {"has_imaginary_modes": false, "highest_frequency_cm-1": 1059, "optical_frequencies_at_gamma_cm-1": [54, 65, 66, 76, 78, 78, 79, 85, 87, 100, 106, 107, 108, 112, 113, 115, 118, 122, 139, 140, 143, 147, 152, 155, 155, 158, 159, 162, 177, 182, 187, 192, 200, 201, 202, 212, 212, 214, 215, 233, 236, 242, 243, 247, 254, 264, 268, 282, 286, 295, 295, 300, 302, 307, 313, 314, 319, 329, 336, 336, 341, 343, 351, 364, 366, 369, 380, 384, 403, 405, 406, 412, 416, 422, 432, 438, 446, 451, 452, 456, 463, 463, 465, 465, 471, 474, 482, 489, 492, 496, 503, 503, 509, 514, 521, 522, 531, 540, 541, 548, 549, 576, 602, 602, 604, 614, 617, 618, 619, 709, 709, 709, 711, 861, 863, 863, 866, 906, 911, 917, 918, 918, 926, 929, 936, 938, 939, 944, 947, 953, 955, 958, 969, 974, 975, 985, 988, 991, 1027, 1039, 1041], "highest_longitudinal_frequency_at_gamma_cm-1": 1059, "frequencies_at_zone_boundary_cm-1": {"q = (1/2, 1/2, 1/2)": [32, 65, 67, 69, 70, 75, 76, 78, 82, 84, 88, 90, 92, 99, 102, 107, 114, 120, 123, 125, 127, 140, 140, 142, 148, 148, 155, 162, 170, 174, 174, 180, 186, 187, 193, 195, 206, 207, 209, 215, 222, 224, 227, 230, 238, 239, 248, 252, 258, 270, 272, 282, 289, 293, 302, 307, 311, 317, 319, 332, 332, 337, 344, 345, 350, 357, 370, 375, 378, 379, 380, 388, 392, 397, 404, 413, 426, 434, 435, 437, 440, 444, 451, 453, 455, 463, 464, 466, 479, 479, 482, 503, 508, 508, 514, 517, 524, 525, 529, 531, 537, 546, 551, 562, 594, 595, 602, 606, 607, 622, 624, 625, 712, 712, 714, 716, 862, 863, 866, 866, 905, 909, 915, 919, 925, 929, 930, 932, 937, 944, 945, 946, 953, 954, 963, 965, 968, 982, 991, 995, 1010, 1031, 1050, 1053], "q = (0, 0, 1/2)": [41, 41, 48, 48, 68, 68, 71, 71, 74, 74, 82, 82, 93, 93, 103, 103, 110, 110, 126, 126, 132, 132, 148, 148, 152, 152, 155, 155, 161, 161, 173, 173, 191, 191, 196, 196, 199, 199, 207, 207, 215, 215, 238, 238, 242, 242, 252, 252, 268, 268, 284, 284, 296, 296, 302, 302, 309, 309, 317, 317, 334, 334, 341, 341, 350, 350, 362, 362, 381, 381, 390, 390, 408, 408, 415, 415, 426, 426, 445, 445, 451, 451, 459, 459, 466, 466, 468, 468, 479, 479, 494, 494, 497, 497, 509, 509, 515, 515, 527, 527, 544, 544, 546, 546, 604, 604, 605, 605, 616, 616, 619, 619, 709, 709, 710, 710, 861, 861, 865, 865, 913, 913, 917, 917, 926, 926, 937, 937, 942, 942, 946, 946, 956, 956, 964, 964, 976, 976, 987, 987, 1031, 1031, 1047, 1047], "q = (1/2, 1/2, 0)": [48, 57, 66, 67, 70, 70, 76, 78, 82, 82, 90, 93, 94, 100, 105, 105, 117, 120, 123, 124, 127, 133, 138, 143, 150, 152, 156, 158, 170, 173, 174, 175, 180, 189, 194, 194, 205, 206, 213, 215, 217, 227, 232, 233, 237, 242, 249, 254, 257, 270, 278, 283, 283, 291, 301, 305, 310, 318, 326, 326, 331, 332, 343, 348, 350, 362, 372, 373, 377, 378, 379, 380, 390, 391, 410, 417, 429, 429, 435, 436, 445, 451, 453, 454, 456, 458, 463, 466, 476, 479, 480, 505, 507, 508, 512, 517, 524, 524, 528, 528, 541, 544, 559, 563, 583, 599, 600, 602, 614, 622, 624, 625, 712, 713, 714, 716, 862, 864, 864, 866, 906, 909, 914, 919, 923, 927, 932, 935, 936, 942, 945, 946, 953, 955, 964, 966, 969, 985, 988, 992, 1012, 1030, 1052, 1052], "q = (1, 0, 0) ≡ (0, 1, 0)": [48, 51, 66, 69, 69, 71, 75, 80, 82, 90, 90, 92, 95, 98, 102, 114, 114, 120, 124, 132, 134, 140, 140, 141, 149, 150, 160, 166, 171, 171, 172, 182, 182, 186, 197, 197, 202, 208, 214, 217, 218, 220, 220, 223, 240, 250, 252, 255, 265, 265, 273, 280, 283, 288, 296, 298, 306, 313, 319, 327, 329, 338, 349, 352, 355, 359, 367, 367, 370, 372, 383, 385, 386, 394, 407, 421, 423, 426, 429, 433, 435, 436, 440, 454, 456, 457, 470, 470, 486, 494, 495, 499, 503, 511, 513, 524, 526, 535, 535, 543, 548, 559, 568, 576, 591, 594, 595, 599, 610, 614, 619, 619, 711, 712, 714, 716, 857, 862, 864, 878, 909, 912, 914, 914, 928, 929, 929, 936, 938, 945, 948, 950, 955, 964, 965, 970, 976, 994, 998, 1004, 1011, 1012, 1034, 1035], "q = (1, 0, 1/2) ≡ (0, 1, 1/2)": [54, 54, 67, 67, 72, 72, 79, 79, 85, 85, 90, 90, 92, 92, 102, 102, 124, 124, 129, 129, 134, 134, 145, 145, 149, 149, 164, 164, 172, 172, 173, 173, 187, 187, 199, 199, 208, 208, 213, 213, 214, 214, 224, 224, 246, 246, 252, 252, 262, 262, 270, 270, 291, 291, 298, 298, 311, 311, 324, 324, 333, 333, 343, 343, 362, 362, 367, 367, 371, 371, 386, 386, 391, 391, 412, 412, 427, 427, 431, 431, 433, 433, 448, 448, 459, 459, 468, 468, 488, 488, 499, 499, 506, 506, 518, 518, 529, 529, 546, 546, 549, 549, 568, 568, 594, 594, 603, 603, 606, 606, 620, 620, 712, 712, 715, 715, 858, 858, 872, 872, 912, 912, 915, 915, 925, 925, 934, 934, 940, 940, 952, 952, 958, 958, 967, 967, 984, 984, 1005, 1005, 1011, 1011, 1034, 1034]}, "dispersion_cm-1": {"(ζ, 0, 0)": {"ζ = 0": [0, 0, 0, 54, 65, 66, 76, 78, 79, 79, 87, 100, 106, 107, 108, 108, 113, "…", 988, 1027, 1039, 1041, 1049], "ζ = 1/2*": [52, 56, 66, 67, 69, 69, 78, 79, 80, 87, 87, 90, 94, 101, 114, "…", 989, 1020, 1029, 1048, 1051], "ζ = 1": [48, 51, 66, 69, 69, 71, 75, 80, 82, 90, 90, 92, 95, 98, 102, 114, "…", 1004, 1011, 1012, 1034, 1035]}, "(0, ζ, 0)": {"ζ = 0": [0, 0, 0, 54, 65, 66, 76, 78, 78, 79, 85, 87, 100, 106, 108, 109, 112, "…", 991, 1015, 1027, 1041, 1047], "ζ = 1/2*": [37, 47, 52, 64, 64, 70, 72, 73, 77, 77, 86, 89, 95, 102, 103, "…", 996, 1010, 1030, 1032, 1043], "ζ = 1": [48, 51, 66, 69, 69, 71, 75, 80, 82, 90, 90, 92, 95, 98, 102, 114, "…", 1004, 1011, 1012, 1034, 1035]}, "(0, 0, ζ)": {"ζ = 0": [0, 0, 0, 54, 65, 66, 76, 78, 78, 79, 86, 87, 103, 106, 107, 108, 113, "…", 988, 1027, 1039, 1041, 1049], "ζ = 1/4*": [22, 24, 37, 54, 62, 68, 70, 76, 78, 79, 81, 92, 97, 99, 101, "…", 988, 1028, 1035, 1044, 1049], "ζ = 1/2": [41, 41, 48, 48, 68, 68, 71, 71, 74, 74, 82, 82, 93, 93, 103, 103, 110, 110, 126, 126, 132, 132, 148, 148, 152, 152, 155, 155, 161, 161, "…", 964, 964, 976, 976, 987, 987, 1031, 1031, 1047, 1047]}}, "density_of_states": {"bin_width_cm-1": 100, "percent_of_modes": [10, 16, 12, 13, 13, 10, 4, 3, 3, 14, 3]}, "mean_frequency_cm-1": 448, "mean_frequency_by_element_cm-1": {"Ba": 91, "Mg": 342, "Si": 592, "O": 487}, "debye_temperature_of_the_mean_frequency_K": 859, "widest_gap_cm-1": 136, "branch_groups": [{"branches": 112, "range_cm-1": [0, 626], "kinetic_energy_percent": {"O": 56, "Mg": 21, "Si": 12, "Ba": 11}}, {"branches": 4, "range_cm-1": [709, 721], "kinetic_energy_percent": {"O": 59, "Si": 39}}, {"branches": 4, "range_cm-1": [857, 887], "kinetic_energy_percent": {"O": 87, "Si": 13}}, {"branches": 24, "range_cm-1": [904, 1059], "kinetic_energy_percent": {"O": 64, "Si": 36}}], "zero_point_energy_meV_per_atom": 83.3, "vibrational_free_energy_meV_per_atom": {"50 K": 83, "100 K": 81, "200 K": 73, "298 K": 58, "600 K": -20, "1000 K": -177}, "vibrational_entropy_J_per_K_mol_atoms": {"50 K": 1.4, "100 K": 4.7, "200 K": 11.6, "298 K": 17.6, "600 K": 31.4, "1000 K": 43.2}, "isochoric_heat_capacity_J_per_K_mol_atoms": {"50 K": 2.9, "100 K": 6.9, "200 K": 13.1, "298 K": 17.0, "600 K": 22.1, "1000 K": 23.8}, "isochoric_specific_heat_at_298_K_J_per_g_K": 0.576, "mean_on_site_force_constant_N_per_m": {"Ba": 85, "Mg": 198, "Si": 759, "O": 302}, "rms_displacement_along_one_axis_at_298_K_Å": {"Ba": 0.096, "Mg": 0.09, "Si": 0.074, "O": 0.101}, "rms_displacement_along_one_axis_at_0_K_Å": {"Ba": 0.039, "Mg": 0.052, "Si": 0.042, "O": 0.059}, "rms_displacement_by_axis_at_298_K_Å": {"Ba": {"a": 0.106, "b": 0.095, "c": 0.084}, "Mg": {"a": 0.102, "b": 0.085, "c": 0.081}, "Si": {"a": 0.077, "b": 0.071, "c": 0.075}, "O": {"a": 0.108, "b": 0.096, "c": 0.1}}}, "ground_state": {"method": "r²SCAN", "program": "dft", "energy_above_hull_meV_per_atom": 3, "magnetic_order": "none"}, "notes_on_the_results": {"notes": ["The zone's boundary is listed only where a wave doubles the cell. The softest mode there has 50% of its kinetic energy on O, 28% on Ba and 16% on Mg. O moves furthest."]}, "run_times": {"this_property": ["r²SCAN single point, 330 runs: from 13 s (48 atoms, 24 k-points) to 40 s (96 atoms, 12 k-points) on 16 vCPUs (AMD EPYC), summing to 2.5 h.", "r²SCAN DFPT permittivity and Born charges with their ground state (48 atoms, 16 k-points, further k-points of its own for the field's response): 29 s on 16 vCPUs (AMD EPYC).", "phonopy, phonon spectrum and thermal properties from given force constants (48 atoms): 30 s on 4 vCPUs (AMD EPYC).", "phonopy, phonon density of states from given force constants (48 atoms): 14 s on 4 vCPUs (AMD EPYC).", "phonopy, phonon dispersion from given force constants (48 atoms): 3 s on 4 vCPUs (AMD EPYC).", "Together these used 40 vCPU-hours."]}}